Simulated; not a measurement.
{"formula": "Zn(NO3)2", "space_group": "Pa-3", "property": "lattice thermal conductivity", "of": {"temperature_K": 300}, "method": {"name": "the phonons' Boltzmann equation with three-phonon, four-phonon and isotope scattering, and wave-like tunnelling between branches, on forces from r²SCAN", "program": "The DFT code, phono3py 4.13 and FourPhonon 1.3, with our own scripts for the force constants", "known_error": "In our tests near 300 K, some in PBEsol, crystals that were too anharmonic for this method or had imaginary modes came out at 0.3 to 4 times the measured value."}, "notes": ["The crystal is taken as perfectly ordered, and any mixing of its elements on one kind of site, as in a solid solution, would usually lower the conductivity, and greatly if their masses differ widely.", "Wavevectors q are in the reciprocal axes of the conventional cell.", "The remaining notes are on the crystal's structure and ground state.", "The gap in r²SCAN is typically 20 to 30% too narrow, by our tests."], "caution": "Some of these results are doubtful; see the notes after them.", "values": {"conductivity_W_per_m_K": null}, "structure": {"cell": {"a": 7.483}, "sites": [["Zn", "4a", 0, 0, 0], ["N", "8c", 0.3232, 0.3232, 0.3232], ["O", "24d", 0.0561, 0.7081, 0.3173]], "relaxed_in": "r²SCAN", "starting_structure": "a calculated one from the Materials Project"}, "ground_state": {"method": "r²SCAN", "program": "dft", "energy_above_hull_meV_per_atom": 6, "magnetic_order": "none"}, "notes_on_the_results": {"notes": ["The conductivity isn't settled, since the calculation gives its phonons a mean width of 11.5% of their frequencies, which is too wide for the method, whose limit is 8%. That width may be the method's error, since the crystal has stiff bonds, with phonons up to 1477 cm⁻¹, and where such bonds swing, as in a molecular ion, this method can overstate four-phonon scattering. Without four-phonon scattering, whose calculated rates are unsure once they are so high, the mean width would be 5.1%. The fitted force constants give no imaginary phonon.", "The solution itself came to 1.07 W/(m K), as a mean over directions. That and the figures below may be far off, and count as no values. In our tests, crystals that were too anharmonic mostly came out at 0.4 to 0.9 times their measured conductivities, but CuI at 4 times. The force constants were fitted to the forces in 40 randomly displaced supercells, with Born charges found by perturbation theory with r²SCAN.", "The heat capacity is 2.21 MJ/(m³ K). In displacements as large as classical thermal motion's, the cubic forces are 12% of the harmonic ones. The strongest bonds set that figure, which says little of a loosely held atom. Over all the modes, most of which carry little heat, the phonons' widths are on average 11.5% of their frequencies, and would be 5.1% without four-phonon scattering. Four-phonon collisions make 55% of the scattering of those that carry the heat.", "Half of the heat is carried by phonons below 46 cm⁻¹, and nine tenths below 132, in a spectrum that reaches 1477 and whose widest gap runs from 305 to 748. Half is carried by free paths of over 4.6 nm, in modes that hold 0.91% of the heat capacity. Half is carried by phonons that are faster than 2.4 km/s, and half by those that live longer than 1.8 ps. These medians follow whichever modes still carry the heat, so more scattering can raise them.", "By frequency, in steps of 25 cm⁻¹ from zero, the shares of the heat are 15, 36, 26, 7, 5, 2, 2, 2 and 2%, with 3% above 225. By branch, counted from the lowest at each wavevector, the first 6 carry 20, 17, 27, 3, 5 and 4%, and the other 102 together 24%.", "These are the 8 modes with the largest shares of the heat on this mesh of 125 wavevectors, each with its number of equivalent wavevectors, its frequency, speed and lifetime, and their joint share: branch 3 at q = (1/5, 0, 0), ×6, 38 cm⁻¹, 4.2 km/s, 5.2 ps, 16.0%; branch 3 at q = (1/5, 1/5, 0), ×12, 59 cm⁻¹, 4.1 km/s, 1.9 ps, 9.3%; branch 2 at q = (1/5, 0, 0), ×6, 24 cm⁻¹, 2.7 km/s, 4.7 ps, 6.0%; branch 1 at q = (1/5, 0, 0), ×6, 23 cm⁻¹, 2.4 km/s, 5.4 ps, 5.6%; branch 2 at q = (1/5, 1/5, 0), ×12, 34 cm⁻¹, 2.6 km/s, 2.7 ps, 5.4%; branch 1 at q = (1/5, 1/5, 0), ×12, 19 cm⁻¹, 1.6 km/s, 4.9 ps, 3.7%; branch 1 at q = (2/5, 1/5, 1/5), ×24, 42 cm⁻¹, 2.3 km/s, 1.2 ps, 2.9%; branch 6 at q = (1/5, 1/5, 1/5), ×8, 74 cm⁻¹, 3.7 km/s, 1.0 ps, 2.5%. The modes nearest Γ also stand for the longer waves that the mesh misses, so their shares, and those of the lowest frequencies, depend on the mesh. The four-phonon rates are sampled at random, so the lifetime and share of a mode that is scattered mostly that way can be far off.", "It would be 68% higher without four-phonon scattering, the same with one isotope of each element, and the same by relaxation times. Tunnelling between modes gives 53% of it, or 0.57 W/(m K), which is left out of the shares of the heat above. Our own correction for the longest sound waves, which phono3py's mesh samples poorly, gives 9% of the conductivity. In grains of 100 nm, whose walls scatter every phonon, it is 1.03 W/(m K), or 96% as much. That includes 0.57 W/(m K) of tunnelling, which was calculated again with the walls' scattering added to the modes' widths. Of the heat in those grains, tunnelling aside, half is carried below 54 cm⁻¹ and nine tenths below 142, and the lowest three branches carry 61%. Tunnelling isn't calculated again for the mean values without four-phonon scattering and with one isotope of each element, but is held at 0.57 W/(m K).", "By the fitted force constants, the lowest optical mode at Γ is 69 cm⁻¹, with 58% of its kinetic energy on Zn and 36% on O; and the lowest mode of the waves that double the cell, at M, is 48 cm⁻¹, with 49% of its kinetic energy on O, 40% on Zn and 10% on N. A mode can be low because its atoms are heavy, so these shares needn't show which atom is held most loosely.", "At 300 K its phonons are strongly damped. Heat then also shifts their frequencies, which is left out, and can change the value by a third or more. The widths and the four-phonon share may be too high, and the conductivity too low, since the crystal has stiff bonds, with phonons up to 1477 cm⁻¹, and where such bonds swing, as in a molecular ion, this method can overstate four-phonon scattering.", "A separate calculation of its harmonic spectrum, by frozen waves, found no imaginary mode at its own wavevectors.", "The remaining notes are on the crystal's structure and ground state.", "The crystal lies 6 meV per atom above another structure of this formula, one built by analogy with a form of CoN₂O₆, in space group R-3."]}, "run_times": {"this_property": ["Drawing of randomly displaced supercells: 4 s on 4 vCPUs (AMD EPYC).", "r²SCAN single point, 44 runs: from 7 s (108 atoms, 4 k-points) to 22 s (180 atoms, 4 k-points) on 16 vCPUs, summing to 10 min.", "r²SCAN DFPT permittivity and Born charges with their ground state (36 atoms, 3×3×3 k-mesh, further k-points of its own for the field's response): 13 s on 16 vCPUs (AMD EPYC).", "phono3py and FourPhonon, phonon Boltzmann transport with three-phonon scattering and randomly sampled four-phonon processes, after a fit of force constants to given forces (36 atoms, 125 three-phonon q-points): 96 s on 16 vCPUs (AMD EPYC).", "Together these used 3.2 vCPU-hours."]}}